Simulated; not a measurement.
{"formula": "AcCuSb2", "space_group": "P4/nmm", "property": "Mössbauer parameters", "of": {"nucleus": "121Sb"}, "method": {"name": "r²SCAN+rVV10", "program": "dft", "known_error": "In our tests its isomer shifts missed 16 measured ones by 0.5 mm/s on average, and its quadrupole couplings missed 83 measured ones of various elements, three of them Sb's, by 10% in the median."}, "notes": ["The parameters are for atoms at rest. Velocities are for the γ ray of 37.13 keV. The coupling is eQVzz, for the ground level's tabulated quadrupole moment Q of −543 mb (Stone, IAEA, INDC(NDS)-0833, 2021). A site's number counts its element's sites in the structure's order.", "The isomer shift is against InSb, from the density at the nucleus by a straight line that is fitted to the measured shifts of 16 sites. In our tests that line put InSb itself at +0.47 mm/s, and not at zero. How well it ranks similar crystals hasn't been tested.", "Spin–orbit coupling is left out, which can move the gradients at and beside Sb. In our tests it moved some heavy elements' by next to nothing, and Bi's in Bi₂Se₃ by over half."], "structure": {"origin_choice": 2, "cell": {"a": 4.426, "c": 10.855}, "sites": [["Ac", "2c", 0.25, 0.25, 0.2488], ["Cu", "2a", 0.75, 0.25, 0], ["Sb", "2b", 0.75, 0.25, 0.5], ["Sb", "2c", 0.25, 0.25, 0.8636]], "relaxed_in": "r²SCAN+rVV10", "starting_structure": "a calculated one from the Open Quantum Materials Database"}, "values": {"sites": {"Sb1": {"isomer_shift_mm_per_s": -1.14, "quadrupole_coupling_mm_per_s": 19.05, "Vzz_1e21_V_per_m2": -43.4, "asymmetry": 0, "Vzz_axis": "along c"}, "Sb2": {"isomer_shift_mm_per_s": 1.57, "quadrupole_coupling_mm_per_s": null}}, "mean_isomer_shift_mm_per_s": 0.22}, "ground_state": {"method": "r²SCAN+rVV10", "program": "dft", "energy_above_hull_meV_per_atom": 0, "magnetic_order": "none"}, "notes_on_the_results": {"notes": ["At Sb2 the calculation gives a quadrupole coupling eQVzz of −0.02 mm/s, from Vzz = +0.054 along c and η = 0 (a coarser mesh of k-points changes it by 0.05 mm/s), with Vzz in 10²¹ V/m². The mesh changes the quadrupole coupling by more than its size, so it isn't given as a value.", "By Löwdin's projections, Sb1's valence shell holds 1.62 s and 3.32 p electrons, of which the p orbital along the axis of Vzz holds 1.38 electrons, and the two across it 0.97 each on average; Sb2's valence shell holds 1.49 s and 3.86 p electrons, of which the p orbital along the axis of Vzz holds 1.31 electrons, and the two across it 1.27 each on average. These counts move charge from anions to cations, so they compare only between sites with like neighbours, and to about 0.03 electron. In our tests such counts followed large changes of a gradient, but not always those of about 10%. In a few test crystals an s electron was worth about −19 mm/s of shift, and a p electron +1."]}, "run_times": {"this_property": ["r²SCAN+rVV10 single point with electric field gradients, 2 runs (8 atoms): 18 s (800 k-points) and 38 s (1,960 k-points) on 16 vCPUs (Intel Xeon).", "r²SCAN+rVV10 single point (8 atoms, 384 k-points): 67 s on 4 vCPUs (Intel Xeon).", "Together these used 19 vCPU-minutes."]}}